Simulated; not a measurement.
{"formula": "Y2Zr2O7", "space_group": "Fd-3m", "property": "lattice thermal conductivity", "of": {"temperature_K": 300}, "method": {"name": "the phonons' Boltzmann equation with three-phonon, four-phonon and isotope scattering, and wave-like tunnelling between branches, on forces from r²SCAN", "program": "The DFT code, phono3py 4.13 and FourPhonon 1.3, with our own scripts for the force constants", "known_error": "In our tests near 300 K, some in PBEsol, crystals that were too anharmonic for this method or had imaginary modes came out at 0.3 to 4 times the measured value."}, "notes": ["The crystal is taken as perfectly ordered, and any mixing of its elements on one kind of site, as in a solid solution, would usually lower the conductivity, and greatly if their masses differ widely.", "Wavevectors q are in the reciprocal axes of the conventional cell.", "The remaining notes are on the crystal's structure and ground state.", "The gap in r²SCAN is typically 20 to 30% too narrow, by our tests."], "caution": "Some of these results are doubtful; see the notes after them.", "values": {"conductivity_W_per_m_K": null}, "structure": {"origin_choice": 2, "cell": {"a": 10.493}, "sites": [["Y", "16c", 0, 0, 0], ["Zr", "16d", 0.5, 0.5, 0.5], ["O", "8a", 0.125, 0.125, 0.125], ["O", "48f", 0.4099, 0.125, 0.125]], "relaxed_in": "r²SCAN", "starting_structure": "a calculated one from the Materials Project"}, "ground_state": {"method": "r²SCAN", "program": "dft", "energy_above_hull_meV_per_atom": 55, "magnetic_order": "none"}, "notes_on_the_results": {"notes": ["The conductivity isn't settled, since at 300 K the calculated widths of its phonons are on average 17.1% of their frequencies, counting none as over 100%, and we trust this perturbation theory only up to 8%. The fitted force constants give no imaginary phonon.", "The solution itself came to 1.23 W/(m K), as a mean over directions. That and the figures below may be far off, and count as no values. In our tests, crystals that were too anharmonic mostly came out at 0.4 to 0.9 times their measured conductivities, but CuI at 4 times. The force constants were fitted to the forces in 32 randomly displaced supercells, with Born charges found by perturbation theory with r²SCAN.", "The heat capacity is 2.51 MJ/(m³ K). In displacements as large as classical thermal motion's, the cubic forces are 14% of the harmonic ones. The strongest bonds set that figure, which says little of a loosely held atom. Over all the modes, most of which carry little heat, the phonons' widths are on average 17.1% of their frequencies. Four-phonon collisions make 27% of the scattering of those that carry the heat.", "Half of the heat is carried by phonons below 104 cm⁻¹, and nine tenths below 388, in a spectrum that reaches 787. Half is carried by free paths of over 0.78 nm, in modes that hold 2.3% of the heat capacity. Half is carried by phonons that are faster than 2.5 km/s, and half by those that live longer than 0.35 ps. These medians follow whichever modes still carry the heat, so more scattering can raise them.", "By frequency, in steps of 50 cm⁻¹ from zero, the shares of the heat are 33, 16, 13, 6, 6, 7, 4, 6, 2 and 1%, with 4% above 500. By branch, counted from the lowest at each wavevector, the first 6 carry 16, 20, 2, 3, 1 and 6%, and the other 60 together 52%.", "These are the 8 modes with the largest shares of the heat on this mesh of 343 wavevectors, each with its number of equivalent wavevectors, its frequency, speed and lifetime, and their joint share: branch 1 at q = (1/7, 1/7, 1/7), ×8, 33 cm⁻¹, 3.8 km/s, 5.9 ps, 11.4%; branch 2 at q = (1/7, 1/7, 1/7), ×8, 33 cm⁻¹, 3.8 km/s, 5.9 ps, 11.4%; branch 6 at q = (2/7, 0, 0), ×6, 67 cm⁻¹, 6.7 km/s, 1.1 ps, 4.7%; branch 2 at q = (2/7, 2/7, 0), ×12, 50 cm⁻¹, 3.5 km/s, 1.6 ps, 3.1%; branch 2 at q = (2/7, 0, 0), ×6, 36 cm⁻¹, 3.6 km/s, 2.3 ps, 2.8%; branch 1 at q = (2/7, 0, 0), ×6, 36 cm⁻¹, 3.6 km/s, 2.3 ps, 2.8%; branch 4 at q = (1/7, 1/7, 1/7), ×8, 57 cm⁻¹, 7.0 km/s, 0.28 ps, 1.9%; branch 1 at q = (2/7, 2/7, 0), ×12, 50 cm⁻¹, 2.7 km/s, 1.5 ps, 1.6%. The modes nearest Γ also stand for the longer waves that the mesh misses, so their shares, and those of the lowest frequencies, depend on the mesh. The four-phonon rates are sampled at random, so the lifetime and share of a mode that is scattered mostly that way can be far off.", "It would be 25% higher without four-phonon scattering, the same with one isotope of each element, and the same by relaxation times. Tunnelling between modes gives 63% of it, or 0.78 W/(m K), which is left out of the shares of the heat above. Our own correction for the longest sound waves, which phono3py's mesh samples poorly, gives 5% of the conductivity. In grains of 100 nm, whose walls scatter every phonon, it is 1.20 W/(m K), or 98% as much. Of the heat in those grains, tunnelling aside, half is carried below 107 cm⁻¹ and nine tenths below 393, and the lowest three branches carry 34%. Tunnelling isn't calculated again for the mean values without four-phonon scattering, with one isotope of each element and in grains, but is held at 0.78 W/(m K).", "By the fitted force constants, the lowest optical mode at Γ is 53 cm⁻¹, with 98% of its kinetic energy on Y; and the lowest mode of the waves that double the cell, at L, is 55 cm⁻¹, moving the atoms mostly across the wavevector, with 99% of its kinetic energy on Y.", "At 300 K its phonons are strongly damped. Heat then also shifts their frequencies, which is left out, and can change the value by a third or more.", "A separate calculation of its harmonic spectrum, by frozen waves, found no imaginary mode at its own wavevectors.", "The remaining notes are on the crystal's structure and ground state.", "Learned potentials relaxed some other structures of this formula and put them higher, and DFT didn't calculate them, so one may still be lower."]}, "run_times": {"this_property": ["Drawing of randomly displaced supercells: 1 s on 4 vCPUs (Intel Xeon).", "r²SCAN single point, 24 runs: from 10 s (110 atoms, 2 k-points) to 27 s (66 atoms, 9 k-points) on 16 vCPUs (AMD EPYC), summing to 6.2 min.", "r²SCAN single point, 12 runs: from 19 s to 24 s (both of those: 88 atoms, 2 k-points) on 4 vCPUs (AMD EPYC), summing to 4.3 min.", "r²SCAN DFPT permittivity and Born charges with their ground state (22 atoms, 3×3×3 k-mesh, further k-points of its own for the field's response): 13 s on 16 vCPUs (AMD EPYC).", "phono3py and FourPhonon, phonon Boltzmann transport with three-phonon scattering and randomly sampled four-phonon processes, after a fit of force constants to given forces (22 atoms, 343 three-phonon q-points): 81 s on 16 vCPUs (AMD EPYC).", "Together these used 2.4 vCPU-hours."]}}